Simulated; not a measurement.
{"formula": "LaCo2Si2", "space_group": "I4/mmm", "property": "surface energy and work function", "of": {"face": "(0 0 1)", "terminations": ["Si, with 2 Co at 1.08 Å beneath it as cut", "La, with Si at 1.43 Å beneath it as cut"]}, "method": {"name": "r²SCAN on a slab", "program": "dft", "known_error": "In our r²SCAN tests on four faces of Fe and Ni, work functions were 0.25 to 1.0 eV too low, and Fe's mean surface energy matched measurement; other magnets' are untested."}, "notes": ["Those differ slightly, which adds to the error of any difference between the runs, and can by itself fail a check.", "The slab was started in the crystal's magnetic order, and no other was tried at the face.", "The surface stress is rough: in our test on one face of a metal, it went from 0.8 to 1.9 N/m with the mesh and the thickness.", "The moments are sizes, for each element's outermost atoms, however deep those lie. Each is within a sphere whose radius is about 0.4 of its atom's shortest bond, so a change in that bond at the face changes the value by that alone.", "The slab's two sides differ, so its energy and stress are their means, and any pair of numbers is in the order of the terminations.", "The slab is bare and stoichiometric. A learned potential (PET-OMat) chose its cut and starting positions, from which r²SCAN relaxed it, with its middle held. A reconstruction may have been missed, and no other thickness was tried.", "The remaining notes are on the crystal's structure and ground state.", "r²SCAN can give a metal moments that are too large, or that the real one lacks, and can choose the wrong order."], "caution": "The crystal's structure or ground state is in some doubt; see the notes after the results.", "values": {"mean_surface_energy_J_per_m2": 1.42, "work_function_eV": [4.85, 2.34], "mean_tensile_surface_stress_averaged_over_directions_N_per_m": 1.1, "outer_atoms_move_out_from_slab_middle_A": [{"Si": -0.14}, {"La": -0.25}], "moment_within_spheres_of_topmost_atoms_μB": [{"Co": 0.61}, {"Co": 0.81}], "their_moment_within_spheres_in_the_crystal_μB": [{"Co": 0.77}, {"Co": 0.77}]}, "structure": {"cell": {"a": 4.017, "c": 10.055}, "sites": [["La", "2a", 0, 0, 0], ["Co", "4d", 0, 0.5, 0.25], ["Si", "4e", 0, 0, 0.3578]], "relaxed_in": "r²SCAN", "starting_structure": "a calculated one from the Materials Project", "slab": {"atoms": 30, "thickness_A": 15.1, "surface_cell": {"a": 5.75, "b": 5.61, "gamma": 90.0}}}, "ground_state": {"method": "r²SCAN", "program": "dft", "energy_above_hull_meV_per_atom": 0, "magnetic_order": "antiferromagnetic"}, "notes_on_the_results": {"notes": ["The cut breaks 24.8 La–Co (3.22 Å) and 24.8 La–Si (3.15 to 3.21 Å) bonds per nm², for the two new faces together.", "Another cut of this face gives 1.53 J/m².", "The remaining notes are on the crystal's structure and ground state.", "In its magnetic order, a distortion strains the crystal by up to 1.3%, which is averaged out in the structure that is given."]}, "run_times": {"this_property": ["The learned potential PET-OMat, first guess at the structure, which DFT may not use (10 atoms): 7 s on 4 vCPUs (AMD EPYC).", "The learned potential PET-OMat, screening and relaxations of candidate slabs, 3 runs (at most 96 atoms): from 40 s (1 face) to 2.2 min (12 faces) on 16 vCPUs (Intel Xeon), summing to 3.6 min.", "r²SCAN relaxation in a fixed cell, 4 runs (spin-polarised, cell with vacuum): from 49 s (30 atoms, 49 k-points, 5 steps) to 2.0 min (30 atoms, 35 k-points, 8 steps) on 16 vCPUs (AMD EPYC), summing to 6.0 min.", "r²SCAN single point, 7 runs (spin-polarised): from 31 s (10 atoms, 1,300 k-points) to 3.1 min (50 atoms, 49 k-points, cell with vacuum) on 16 vCPUs (AMD EPYC), summing to 10 min.", "r²SCAN relaxation in a fixed cell (30 atoms, 35 k-points, spin-polarised, cell with vacuum, 8 steps): 19 min on 16 vCPUs (AMD EPYC).", "Together these used 10 vCPU-hours.", "These runs were for 4 cuts of its faces together."]}}